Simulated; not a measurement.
{"formula": "Ca2CuSn2", "space_group": "C2/m", "property": "optical response and colour of a metal", "method": {"name": "r²SCAN", "program": "dft", "known_error": "In our tests on 21 metals, its reflectance near 633 nm missed the measured one by 4 percentage points in the median, but by 19 to 28 in copper, TiN and AuAl₂, and in an earlier test by 38 in VN."}, "notes": ["The spectrum is that of independent particles, without local fields or spin–orbit coupling. The free electrons' damping isn't calculated, but taken as 0.1 eV. The transitions between bands are smeared by 0.1 eV, and their lifetimes, which would smooth peaks and dips, are left out.", "A reflectance is a flat surface's at normal incidence, and the colour is that of its mirror reflection in daylight. They and ε are means over polarisations. The film is free-standing and has that mean ε, and the sunlight is AM1.5G. The sphere is far smaller than the wavelength, and a value for a range is a mean over photon energy.", "r²SCAN puts the filled d bands of Cu too high, so any transitions from them begin too low, in a true metal by some tenths of an eV.", "The lowest plasmon is taken as the first energy at which ε₁ rises through zero with an ε₂ under 2, or under 5 if that zero is sharp. The strongest peak of energy loss can lie far higher. Over 8 eV ε₁ often grazes zero, so the plasmon can be many eV wide, and another zero could have counted. Its energy hasn't been tested against measurement."], "structure": {"cell": {"a": 11.152, "b": 4.603, "c": 11.147, "beta": 117.8}, "sites": [["Ca", "4i", 0.0121, 0, 0.3348], ["Ca", "4i", 0.1853, 0, 0.1082], ["Cu", "4i", 0.2782, 0, 0.6508], ["Sn", "4i", 0.3486, 0, 0.4371], ["Sn", "4i", 0.4837, 0, 0.1227]], "relaxed_in": "r²SCAN", "starting_structure": "a calculated one from the Alexandria database"}, "values": {"unscreened_plasma_energy_of_free_electrons_eV": 3.35, "least_unscreened_plasma_energy_over_polarisations_eV": 2.74, "polarisation_of_plasmon_and_onset": "in the direction in which the crystal conducts best", "lowest_plasmon_eV": 12.76, "interband_onset_eV": null, "reflectance_percent": {"450 nm": 51, "550 nm": 49, "633 nm": 52, "650 nm": 51}, "permittivity_at_633_nm": {"ε1": 5.5, "ε2": 23}, "interband_ε2": {"0.5 eV": 11, "0.75 eV": 9.2, "1 eV": 11, "1.25 eV": 12, "1.5 eV": 15, "2 eV": 22, "3 eV": 13, "5 eV": 6.2}, "colour_CIELAB": {"L*": 76, "a*": 3, "b*": -1, "C*": 3}, "sunlight_absorbed_by_an_opaque_piece_percent": 52, "daylight_through_a_10_nm_film_percent": 25, "width_of_hyperbolic_range_eV": 0.09, "absorption_of_a_small_sphere_in_water_um2_per_um3": {"400 to 700 nm": 15, "700 to 1350 nm": 5.8}, "mean_interband_ε2_from_800_to_2500_nm": 11}, "ground_state": {"method": "r²SCAN", "program": "dft", "energy_above_hull_meV_per_atom": 3, "magnetic_order": "none"}, "notes_on_the_results": {"notes": ["The free electrons' plasma energy is 3.35 eV (4.0 along b, 3.2 at 47° from a and 2.7 at 19° from c). The plasmon is given for light polarised in the direction in which the crystal conducts best. That polarisation's ε₁ first rises through zero at 1.14 eV, but with an ε₂ of 7.4 that is too damped to count as a plasmon. The lowest zero that is sharp, or has little loss, is the plasmon at 12.76 eV.", "Up to 8 eV, the mean ε₂ of the transitions between bands has a local peak of 23 at 1.9 eV. For light polarised in the direction in which the crystal conducts best, the ε₂ of the transitions between bands is already over 1 at 0.3 eV, the lowest energy that is looked at, so no onset is given. A clear window, in which it stays under 1 just above the plasmon, is looked for only where the plasmon lies under 5 eV.", "At 633 nm, by axis, ε is 1.2 + 31i at 10° from c, 7.1 + 16i along b and 8.3 + 21i at 17° from a. Depending on the polarisation, the reflectance runs from 45 to 60%, a contrast of 14 points by the unrounded values.", "The absorption of a small sphere of it in water has no strong, clear peak between 0.5 and 5 eV, but rises to 82 μm² per μm³ by 5 eV. The sphere's plasmon needs ε₁ near −3.5 and a small ε₂.", "From 0.71 eV to 0.80 eV the crystal is hyperbolic: ε₁ is negative for one polarisation and positive for another, and in both larger in size than ε₂. The loss matters least at 0.74 eV, where ε is −16 + 13i along b and 12 + 9.8i at 25° from c. Its lower end is set by the positive ε₁, and just beyond it ε is 9.6 + 10i at 26° from c. Its upper end is set by the negative ε₁, and just beyond it ε is −12 + 12i along b."]}, "run_times": {"this_property": ["r²SCAN single point with independent-particle optics (10 atoms, 288 k-points, 91 empty bands, k·p interpolation between the k-points): 14 min on 16 vCPUs (AMD EPYC)."]}}